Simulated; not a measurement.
{"formula": "CaGe(BO3)2", "space_group": "R-3", "property": "point defect", "of": {"defect": "La on Ca's site"}, "method": {"name": "r²SCAN supercell at one k-point, searched from several starting structures in PBEsol, corrected for its size, and set against HSE06's band edges", "program": "VASP 6.6.1, with our DFT code for the band edges and the permittivity, and pydefect 0.10.1 for the correction"}, "notes": ["Charges from +1 to −1 were calculated, in a supercell of 110 atoms whose images lie 10.8 Å apart. There, at one mean-value k-point, away from Γ, VASP relaxed eleven defect structures with PBEsol, and then, with r²SCAN, the best at each charge that the defect held. A relaxation stops, often at its first step in the second functional, once it is predicted to gain under 4 meV more in the first or 8 meV in the second, and that gain is counted. One that runs out of steps may have up to 50 meV left. The size correction (after Kumagai and Oba) uses a static permittivity of 7.5 to 9.4 by axis.", "Where La has a partly filled d or f shell, its levels are less sure, since r²SCAN misplaces such a shell.", "The remaining notes are on the crystal's structure and ground state.", "The gap in r²SCAN is typically 20 to 30% too narrow, by our tests."], "caution": "Some of these results are doubtful; see the notes after them.", "values": {"host_band_gap_eV": 6.7, "stable_charges": null, "transition_levels": [{"charges": "+1/0", "above_valence_band_eV": null, "below_conduction_band_eV": null}, {"charges": "0/-1", "above_valence_band_eV": null, "below_conduction_band_eV": null}], "formation_energy_with_fermi_level_at_valence_band_top_eV": {"+1": -2.88, "0": null, "-1": 7.59}, "formation_energy_with_fermi_level_in_mid_gap_eV": 0.47, "growth_for_these_energies": {"favours_the_defect": "most", "chemical_potentials_from_elements_at_0_K_eV": {"La": -6.34, "Ca": -4.79}, "in_equilibrium_with": ["the phases into which the crystal would decompose, in its place", "elemental Ge", "solid GeO₂ from the Materials Project", "solid Ca₂B₆O₁₁ from the Materials Project", "solid Ca₁₀Ge₁₆B₆O₅₁ from the Materials Project", "solid CaLa₂B₁₀O₁₉ from the Materials Project"]}, "unpaired_electrons": {"+1": 0, "0": 1, "-1": 0}}, "structure": {"cell": {"a": 4.708, "c": 15.637}, "sites": [["Ca", "3a", 0, 0, 0], ["Ge", "3b", 0, 0, 0.5], ["B", "6c", 0, 0, 0.2335], ["O", "18f", 0.0207, 0.4013, 0.9042]], "relaxed_in": "r²SCAN", "starting_structure": "a calculated one, made by putting other elements into a structure from the Materials Project or the Crystallography Open Database and relaxing it with the learned potential PET-OMat"}, "ground_state": {"method": "r²SCAN", "program": "our DFT code", "energy_above_hull_meV_per_atom": 6, "magnetic_order": "none"}, "notes_on_the_results": {"notes": ["Aligned by the mean electrostatic potential, HSE06's valence-band top lies 0.87 eV below r²SCAN's, and its conduction-band bottom 0.34 eV above r²SCAN's, whose gap is 5.49 eV with the supercell's settings. Unless it is said below, a deep level stays put while those edges move, so its depth changes by that edge's shift.", "At a charge of +1, it has 6 O at 2.42 Å, where Ca had 6 O at 2.37 Å. At a charge of −1, it has 7 O at 2.31 to 2.55 Å, where Ca had 6 O at 2.37 Å, and one O atom has moved 1.0 Å off its site. At a charge of 0 the defect has the localised electron. 42% of its orbital is on one Ge, with 42% in all on five O nearby. The Ge's 6 bonds to O, of 1.88 to 1.92 Å, lengthen by between 0.01 and 0.50 Å.", "These energies put the crystal 6 meV per atom above its competing phases of other formulas, which is within the functional's error, so it is taken as level with them, which narrows the chemical potentials' range or fixes them.", "The following capture's numbers are only for information, and aren't settled, since the energy of one of its two charges isn't. At a charge of 0 the defect can capture a hole from the valence-band top, which frees 5.18 eV. The atoms then move, by 4.0 amu^½ Å in mass-weighted distance, and give 2.14 eV to phonons, so the emission peaks at 3.04 eV. Of that relaxation, 0.33 eV is the correction for the cell's size, mostly for the ions' polarisation beyond it. The motion and its forces are only those within the cell. By the forces that set off that motion, the phonons' mean energy is 68 meV, and so the Huang–Rhys factor is 32. That makes the band 0.90 eV wide at half its height in the cold, and 0.97 eV at 300 K. The two states' parabolas cross 1.1 eV up, which is the classical barrier to capture without light. Any error in HSE06's gap passes into these energies.", "At a charge of 0 the electron is loosely trapped. In our tests such ones came out up to 1.1 eV deeper than in HSE06, so that charge's energy and levels aren't settled.", "These numbers aren't settled, and are only for information. The charges that came out stable are +1, 0 and −1. With the Fermi level at the valence-band top, the formation energy came out at 2.30 eV at a charge of 0. A localised carrier's energy is from an orbital of the distorted cell without it, and moves with its band edge from r²SCAN to HSE06. Counted from the valence-band top, the runs put the level (+1/0) at 5.18 eV and the level (0/−1) at 5.29 eV.", "O₂ is taken as no richer than at 1000 K and 1 bar, and all else is at 0 K. With the Fermi level less than 2.88 eV above the valence-band top its energy is below zero, so it would form until it had pushed the Fermi level back.", "Only the nearest neighbours are listed, so longer bonds may be left out. HSE06 often makes so wide a gap too narrow, by a few tenths of an eV or, in the widest, by over 2 eV, so levels may lie further from one edge or both than is given, and one just inside the true gap may be missed. The edges' error also passes into the formation energies of charged states, and of those with a shallow or localised carrier."], "on_the_method": {"known_error": "Twenty donors' levels were 0.15 eV from measured ones on average, but the seven deeper than 0.1 eV were 0.4 off and the worst 1.4; formation energies were 0.5 eV off for Schottky and Frenkel pairs, nearly all in halides, and a like calculation of neutral oxygen vacancies was 0.8 eV off."}}, "run_times": {"this_property": ["Our DFT code, r²SCAN single point (10 atoms, 100 k-points): 3 s on 4 vCPUs (Intel Xeon 6975P-C).", "Our DFT code, HSE06 single point with band energies (10 atoms, 4×4×4 k-mesh, bands at 1 k-point): 20 s on 16 vCPUs (Intel Xeon).", "Our DFT code, r²SCAN single point with band energies (10 atoms, 196 k-points, bands at 4 k-points): 4 s on 4 vCPUs (AMD EPYC).", "Our DFT code, r²SCAN DFPT Γ-point phonons, permittivity and Born charges with their ground state (10 atoms, 100 k-points, further k-points of its own for the field's response): 17 s on 4 vCPUs (Intel Xeon 6975P-C).", "pydefect, finite-size charge corrections, 16 runs: 2 to 5 s each on 4 vCPUs, summing to 49 s.", "Its runs, timed or not, include those on the perfect crystal, and any on an element, but not those behind its hull of competing phases."]}}